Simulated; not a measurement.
{"formula": "C4H6Ag2F6O7S2", "space_group": "P-1", "property": "electric field gradients and quadrupole couplings", "method": {"name": "r²SCAN+rVV10", "program": "dft", "known_error": "In our tests on 74 crystals, 83 quadrupole couplings of various elements lay typically 10% from the measured ones, and within 25% four times in five, though small ones can be far off."}, "notes": ["The gradients are for atoms at rest. Vzz is the tensor's principal value of largest size. A coupling is the size of eQVzz/h, for the isotope's tabulated quadrupole moment Q (Stone, IAEA, INDC(NDS)-0833, 2021). A site's number counts its element's sites in the structure's order.", "Our tests had no ²H. Where water or a CH₃, NH₃ or NH₄ group turns, a measured coupling is an average, and can be far smaller.", "The remaining notes are on the crystal's structure and ground state.", "r²SCAN+rVV10 puts Cu's and Ag's filled d levels too high, so such a compound's gap is typically 0.8 to 1.5 eV too narrow, and can close."], "caution": "Some of these results are doubtful; see the notes after them.", "values": {"sites": {"Ag1": {"Vzz_1e21_V_per_m2": 5.99, "asymmetry": 0.03}, "Ag2": {"Vzz_1e21_V_per_m2": 7.29, "asymmetry": 0.51}, "H1": {"Vzz_1e21_V_per_m2": 2.82, "asymmetry": 0.03, "isotope": "2H", "quadrupole_coupling_size_MHz": 0.195, "highest_NQR_line_MHz": 0.147}, "H2": {"Vzz_1e21_V_per_m2": 2.79, "asymmetry": 0.03, "isotope": "2H", "quadrupole_coupling_size_MHz": 0.193, "highest_NQR_line_MHz": 0.146}, "H3": {"Vzz_1e21_V_per_m2": 3.57, "asymmetry": 0.15, "isotope": "2H", "quadrupole_coupling_size_MHz": 0.247, "highest_NQR_line_MHz": 0.194}, "H4": {"Vzz_1e21_V_per_m2": 2.82, "asymmetry": 0.03, "isotope": "2H", "quadrupole_coupling_size_MHz": 0.195, "highest_NQR_line_MHz": 0.148}, "H5": {"Vzz_1e21_V_per_m2": 2.69, "asymmetry": 0.07, "isotope": "2H", "quadrupole_coupling_size_MHz": 0.186, "highest_NQR_line_MHz": 0.143}, "H6": {"Vzz_1e21_V_per_m2": 2.72, "asymmetry": 0.08, "isotope": "2H", "quadrupole_coupling_size_MHz": 0.188, "highest_NQR_line_MHz": 0.145}, "C1": {"Vzz_1e21_V_per_m2": -3.38, "asymmetry": 0.06}, "C2": {"Vzz_1e21_V_per_m2": 0.51, "asymmetry": 0.72}, "C3": {"Vzz_1e21_V_per_m2": 4.86, "asymmetry": 0.16}, "C4": {"Vzz_1e21_V_per_m2": -3.29, "asymmetry": 0.06}, "O1": {"Vzz_1e21_V_per_m2": 12.8, "asymmetry": 0.15, "Vzz_axis": "towards a neighbouring S", "isotope": "17O", "quadrupole_coupling_size_MHz": 7.94, "highest_NQR_line_MHz": 2.37}, "O2": {"Vzz_1e21_V_per_m2": 12.4, "asymmetry": 0.24, "Vzz_axis": "towards a neighbouring S", "isotope": "17O", "quadrupole_coupling_size_MHz": 7.67, "highest_NQR_line_MHz": 2.28}, "O3": {"Vzz_1e21_V_per_m2": 12.3, "asymmetry": 0.26, "Vzz_axis": "towards a neighbouring S", "isotope": "17O", "quadrupole_coupling_size_MHz": 7.59, "highest_NQR_line_MHz": 2.25}, "O4": {"Vzz_1e21_V_per_m2": -14.5, "asymmetry": 0.86, "Vzz_axis": "at 90° to the line to its nearest atom, an H", "isotope": "17O", "quadrupole_coupling_size_MHz": 8.97, "highest_NQR_line_MHz": 2.43}, "O5": {"Vzz_1e21_V_per_m2": 12.5, "asymmetry": 0.17, "Vzz_axis": "towards a neighbouring S", "isotope": "17O", "quadrupole_coupling_size_MHz": 7.76, "highest_NQR_line_MHz": 2.31}, "O6": {"Vzz_1e21_V_per_m2": 12.5, "asymmetry": 0.1, "Vzz_axis": "towards a neighbouring S", "isotope": "17O", "quadrupole_coupling_size_MHz": 7.75, "highest_NQR_line_MHz": 2.32}, "O7": {"Vzz_1e21_V_per_m2": 11.9, "asymmetry": 0.32, "Vzz_axis": "towards a neighbouring S", "isotope": "17O", "quadrupole_coupling_size_MHz": 7.37, "highest_NQR_line_MHz": 2.17}, "S1": {"Vzz_1e21_V_per_m2": -0.99, "asymmetry": 0.33, "isotope": "33S", "quadrupole_coupling_size_MHz": 1.67, "highest_NQR_line_MHz": 0.849}, "S2": {"Vzz_1e21_V_per_m2": -0.29, "asymmetry": 0.81, "isotope": "33S", "quadrupole_coupling_size_MHz": 0.494, "highest_NQR_line_MHz": 0.273}, "F1": {"Vzz_1e21_V_per_m2": 27.6, "asymmetry": 0.01}, "F2": {"Vzz_1e21_V_per_m2": 27.4, "asymmetry": 0.01}, "F3": {"Vzz_1e21_V_per_m2": 27.6, "asymmetry": 0.02}, "F4": {"Vzz_1e21_V_per_m2": 27.6, "asymmetry": 0.01}, "F5": {"Vzz_1e21_V_per_m2": 27.6, "asymmetry": 0.02}, "F6": {"Vzz_1e21_V_per_m2": 27.5, "asymmetry": 0.02}}}, "structure": {"cell": {"a": 5.207, "b": 11.081, "c": 11.832, "alpha": 116.95, "beta": 91.65, "gamma": 97.73}, "sites": [["Ag", "2i", 0.0353, 0.1485, 0.029], ["Ag", "2i", 0.3651, 0.6903, 0.9964], ["H", "2i", -0.0089, 0.4448, 0.3395], ["H", "2i", 0.111, 0.2949, 0.3208], ["H", "2i", 0.2048, 0.4324, 0.1331], ["H", "2i", 0.2257, 0.4543, 0.4555], ["H", "2i", 0.4344, 0.5452, 0.3163], ["H", "2i", 0.4483, 0.6062, 0.7054], ["C", "2i", 0.0415, 0.2439, 0.6564], ["C", "2i", 0.1632, 0.4049, 0.3535], ["C", "2i", 0.3799, 0.4352, 0.2836], ["C", "2i", 0.4032, 0.8865, 0.6537], ["O", "2i", -0.0036, 0.7329, 0.1155], ["O", "2i", 0.0591, 0.4774, 0.86], ["O", "2i", 0.241, 0.0477, 0.1572], ["O", "2i", 0.3046, 0.371, 0.1471], ["O", "2i", 0.3267, 0.8357, 0.8464], ["O", "2i", 0.3869, 0.0757, 0.887], ["O", "2i", 0.4254, 0.3558, 0.8411], ["S", "2i", 0.1445, 0.3464, 0.8288], ["S", "2i", 0.4771, 0.9435, 0.8257], ["F", "2i", 0.1199, 0.1231, 0.6115], ["F", "2i", 0.1443, 0.3106, 0.5941], ["F", "2i", 0.1523, 0.8881, 0.6305], ["F", "2i", 0.2174, 0.7749, 0.3636], ["F", "2i", 0.4518, 0.0312, 0.3819], ["F", "2i", 0.4502, 0.7585, 0.5862]], "relaxed_in": "r²SCAN+rVV10", "starting_structure": "a measured one from the Crystallography Open Database"}, "ground_state": {"method": "r²SCAN+rVV10", "program": "dft", "energy_above_hull_meV_per_atom": 255, "magnetic_order": "none"}, "notes_on_the_results": {"notes": ["By Löwdin's projections, O1's p orbital along the axis of Vzz holds 1.46 electrons, and the two across it 1.77 each on average; O4's p orbital along the axis of Vzz holds 1.89 electrons, and the two across it 1.51 each on average; O5's p orbital along the axis of Vzz holds 1.46 electrons, and the two across it 1.77 each on average. These counts move charge from anions to cations, so they compare only between sites with like neighbours, and to about 0.03 electron. In our tests such counts followed large changes of a gradient, but not always those of about 10%.", "Where the asymmetry is near 1, Vzz's sign and axis say little.", "The remaining notes are on the crystal's structure and ground state.", "Its volume ends 6% smaller than in the measured structure from which it began. The calculation leaves out thermal and zero-point expansion."]}, "run_times": {"this_property": ["r²SCAN+rVV10 single point with electric field gradients (54 atoms, 72 k-points): 37 s on 16 vCPUs (AMD EPYC).", "r²SCAN+rVV10 single point (54 atoms, 72 k-points): 54 s on 16 vCPUs (AMD EPYC).", "Together these used 24 vCPU-minutes."]}}